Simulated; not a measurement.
{"series": "AlN with 12 La on cation sites, in a cell of 48 formula units, stress-free", "what_changes": "the dopants' arrangement", "about": "These values are gathered from the members' own records, and the series may have further members that aren't given here. A pair of members is compared in the methods that have both. The methods disagree on it if two put it in opposite orders, each by more than any stated margin, and it's otherwise too close to tell if one is within that margin. Signs are counted likewise. A percentage is null where the mean size is within the margin. Agreement between methods doesn't show that they're right.", "quantities": [{"quantity": "the wurtzite phase's gap, in eV", "methods_and_checks": ["DFT, from structures that the learned potential PET-MAD proposed. Each semilocal functional has its own relaxations, and any other method is a single point on those of r²SCAN+rVV10. The gap counts a defect's level. The nearest checks against measurements follow. The HSE06 gap, against AlScN, AlBN, AlYN and ZnMgO films: 12% off on 13 values (mark 10%); the changes are 39% off; 7 of 8 go the right way. This missed our marks."], "members": [{"member": "in quasi-random arrangement 1", "r²SCAN+rVV10": 2.32, "r²SCAN": 2.36, "PBEsol": 1.88, "LDA": 1.91, "HSE06": 3.1}, {"member": "in quasi-random arrangement 2", "r²SCAN+rVV10": 2.26, "r²SCAN": 2.3, "PBEsol": 1.79, "LDA": 1.84, "HSE06": 3.03}, {"member": "in quasi-random arrangement 3", "r²SCAN+rVV10": 2.25, "r²SCAN": 2.29, "PBEsol": 1.78, "LDA": 1.83, "HSE06": 3.03}, {"member": "in quasi-random arrangement 4", "note": "No value, as the wurtzite phase had 1 of its 24 columns turn over."}, {"member": "filling adjacent basal planes in turn", "r²SCAN+rVV10": 1.36, "r²SCAN": 1.41, "PBEsol": 0.95, "LDA": 0.92, "HSE06": 2.06}, {"member": "confined to every second basal plane", "r²SCAN+rVV10": 1.95, "r²SCAN": 1.98, "PBEsol": 1.48, "LDA": 1.56, "HSE06": 2.69}, {"member": "filling whole columns along c", "r²SCAN+rVV10": 2.39, "r²SCAN": 2.43, "PBEsol": 1.91, "LDA": 1.98, "HSE06": 3.16}], "agreement": {"margin": 0.03, "all methods": {"on_each_member's_sign": {"agree": 6, "disagree": 0}, "on_each_pair's_order": {"agree": 13, "disagree": 0, "too_close_to_tell": 2}}, "r²SCAN against r²SCAN+rVV10": {"on_each_member's_sign": {"agree": 6, "disagree": 0}, "on_each_pair's_order": {"agree": 14, "disagree": 0, "too_close_to_tell": 1}, "mean_difference": 0.04, "mean_absolute_difference_as_percent_of_the_mean_size": 1.9, "mean_absolute_difference_in_changes_between_members_as_percent_of_their_mean_size": 1.6}, "PBEsol against r²SCAN+rVV10": {"on_each_member's_sign": {"agree": 6, "disagree": 0}, "on_each_pair's_order": {"agree": 13, "disagree": 0, "too_close_to_tell": 2}, "mean_difference": -0.457, "mean_absolute_difference_as_percent_of_the_mean_size": 21.9, "mean_absolute_difference_in_changes_between_members_as_percent_of_their_mean_size": 7.0}, "LDA against r²SCAN+rVV10": {"on_each_member's_sign": {"agree": 6, "disagree": 0}, "on_each_pair's_order": {"agree": 14, "disagree": 0, "too_close_to_tell": 1}, "mean_difference": -0.415, "mean_absolute_difference_as_percent_of_the_mean_size": 19.9, "mean_absolute_difference_in_changes_between_members_as_percent_of_their_mean_size": 4.6}, "HSE06 against r²SCAN+rVV10": {"on_each_member's_sign": {"agree": 6, "disagree": 0}, "on_each_pair's_order": {"agree": 14, "disagree": 0, "too_close_to_tell": 1}, "mean_difference": 0.757, "mean_absolute_difference_as_percent_of_the_mean_size": 36.2, "mean_absolute_difference_in_changes_between_members_as_percent_of_their_mean_size": 8.3}}}, {"quantity": "the barrier to uniform reversal by the layered hexagonal structure, in meV per formula unit"}, {"quantity": "the barrier on the lowest free path found, in meV per formula unit"}, {"quantity": "the polarisation that reverses by the layered hexagonal structure, in μC/cm²", "methods_and_checks": ["DFT, from structures that the learned potential PET-MAD proposed. Each semilocal functional has its own relaxations, and any other method is a single point on those of r²SCAN+rVV10. The nearest checks against measurements follow, for r²SCAN+rVV10. The polarisation, against the remanent one of AlScN, AlBN, AlYN, AlGdN, GaScN and ZnMgO films: 7% off on 15 values (mark 10%); the changes are 37% off; 6 of 6 go the right way. This met our marks."], "members": [{"member": "in quasi-random arrangement 1", "r²SCAN+rVV10": 115.7, "r²SCAN": 115.2, "PBEsol": 114.7, "LDA": 116.7}, {"member": "in quasi-random arrangement 2", "r²SCAN+rVV10": 111.3, "r²SCAN": 110.7, "PBEsol": 110.8, "LDA": 112.7}, {"member": "in quasi-random arrangement 3", "r²SCAN+rVV10": 111.4, "r²SCAN": 111.0, "PBEsol": 110.4, "LDA": 112.2}, {"member": "in quasi-random arrangement 4", "note": "No value, as the wurtzite phase had 1 of its 24 columns turn over."}, {"member": "filling adjacent basal planes in turn", "r²SCAN+rVV10": 113.4, "r²SCAN": 112.8, "PBEsol": 111.8, "LDA": 114.0}, {"member": "confined to every second basal plane", "note": "No value, as the reversed state had 1 of its 24 columns turn back."}, {"member": "filling whole columns along c", "r²SCAN+rVV10": 114.7, "r²SCAN": 114.2, "PBEsol": 114.0, "LDA": 115.9}], "agreement": {"margin": 0.3, "all methods": {"on_each_member's_sign": {"agree": 5, "disagree": 0}, "on_each_pair's_order": {"agree": 9, "disagree": 0, "too_close_to_tell": 1}}, "r²SCAN against r²SCAN+rVV10": {"on_each_member's_sign": {"agree": 5, "disagree": 0}, "on_each_pair's_order": {"agree": 9, "disagree": 0, "too_close_to_tell": 1}, "mean_difference": -0.52, "mean_absolute_difference_as_percent_of_the_mean_size": 0.5, "mean_absolute_difference_in_changes_between_members_as_percent_of_their_mean_size": 4.1}, "PBEsol against r²SCAN+rVV10": {"on_each_member's_sign": {"agree": 5, "disagree": 0}, "on_each_pair's_order": {"agree": 9, "disagree": 0, "too_close_to_tell": 1}, "mean_difference": -0.96, "mean_absolute_difference_as_percent_of_the_mean_size": 0.8, "mean_absolute_difference_in_changes_between_members_as_percent_of_their_mean_size": 20.7}, "LDA against r²SCAN+rVV10": {"on_each_member's_sign": {"agree": 5, "disagree": 0}, "on_each_pair's_order": {"agree": 9, "disagree": 0, "too_close_to_tell": 1}, "mean_difference": 1.0, "mean_absolute_difference_as_percent_of_the_mean_size": 0.9, "mean_absolute_difference_in_changes_between_members_as_percent_of_their_mean_size": 16.5}}}]}